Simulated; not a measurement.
{"formula": "LaInO3", "space_group": "Pnma", "property": "a calculation that gave no result", "of": {"calculation": "band gap's change with temperature"}, "method": {"name": "the non-adiabatic theory of Allen, Heine and Cardona, with r²SCAN's electrons and harmonic phonons from displaced atoms in a supercell", "program": "VASP 6.6.1, and our DFT code for the ground state and the response to a field"}, "notes": ["The remaining notes are on the crystal's structure and ground state.", "The gap in r²SCAN is typically 20 to 30% too narrow, by our tests."], "caution": "The crystal's structure or ground state is in some doubt; see the notes after the results.", "structure": {"cell": {"a": 5.949, "b": 8.252, "c": 5.734}, "sites": [["La", "4c", 0.0533, 0.25, 0.4845], ["In", "4a", 0, 0, 0], ["O", "4c", 0.4552, 0.25, 0.6129], ["O", "8d", 0.1984, 0.5598, 0.6961]], "relaxed_in": "r²SCAN", "starting_structure": "a measured one from the Crystallography Open Database"}, "ground_state": {"method": "r²SCAN", "program": "our DFT code", "energy_above_hull_meV_per_atom": 0, "magnetic_order": "none"}, "notes_on_the_results": {"notes": ["In VASP's runs for the vibrations, its electrons didn't reach self-consistency within our tolerance and number of steps.", "The remaining notes are on the crystal's structure and ground state.", "Only estimates put some other structures of this formula higher, so one may still be lower. They rest partly on a stored DFT result in our DFT code's r²SCAN, and partly on structures that a learned potential relaxed, and DFT didn't."]}, "run_times": {"this_calculation": ["Our DFT code, r²SCAN single point, 8 runs (20 atoms): from 12 s (36 k-points) to 38 s (150 k-points) on 4 vCPUs, summing to 4.3 min.", "Our DFT code, r²SCAN DFPT permittivity and Born charges with their ground state (20 atoms, 36 k-points, 144-point k-mesh for the field's response in a reduced basis): 1.7 min on 16 vCPUs (AMD EPYC).", "The learned potential PET-MAD, relaxation, and quasi-harmonic phonons in supercells (20-atom unit cell): 4.8 min on 4 vCPUs (Intel Xeon).", "Our DFT code, r²SCAN single point with band energies, 7 runs (20 atoms, 36 k-points, bands at 47 k-points): 8 to 15 s each on 16 vCPUs (AMD EPYC), summing to 86 s.", "The learned potential PET-OMat, relaxation, and quasi-harmonic phonons in supercells (20-atom unit cell): 4.5 min on 4 vCPUs (AMD EPYC)."]}}